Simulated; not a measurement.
{"formula": "La4Rh3Bi8", "space_group": "P-4m2", "property": "plasma frequency and Fermi velocity", "method": {"name": "r²SCAN+rVV10", "program": "The DFT code and BoltzTraP2 26.3.1", "known_error": "In our tests on 28 metals, its plasma frequencies missed the measured ones by 13% in the median and were mostly too high, most of all in the magnets Fe and FeSn, at 1.7 and 2.6 times the measured."}, "notes": ["BoltzTraP2 interpolated the bands from 891 irreducible k-points. The sums over the Fermi surface are at 300 K, without spin–orbit coupling. The plasma frequency is Drude's, unscreened. All electrons are taken to have one mean free path λ, which isn't calculated. Correlations that make electrons heavier are left out.", "These are the figures of the magnetic order that is given, and can change much with that order.", "The remaining notes are on the crystal's structure and ground state.", "The magnetic orders were compared without spin–orbit coupling, which is strong on Rh, and can change which is lowest."], "caution": "The crystal's structure or ground state is in some doubt; see the notes after the results.", "structure": {"cell": {"a": 4.613, "c": 19.88}, "sites": [["La", "2g", 0, 0.5, 0.1186], ["La", "2g", 0, 0.5, 0.6142], ["Rh", "1a", 0, 0, 0], ["Rh", "1b", 0.5, 0.5, 0], ["Rh", "1c", 0.5, 0.5, 0.5], ["Bi", "2e", 0, 0, 0.2517], ["Bi", "2f", 0.5, 0.5, 0.2524], ["Bi", "2g", 0, 0.5, 0.4329], ["Bi", "2g", 0, 0.5, 0.9246]], "relaxed_in": "r²SCAN+rVV10", "starting_structure": "a calculated one from the Alexandria database"}, "values": {"plasma_frequency_eV": 3.32, "rms_fermi_velocity_1e5_m_per_s": 4.08, "resistivity_times_mean_free_path_1e-16_ohm_m2": 20.8, "lowest_plasma_frequency_eV": 1.22, "highest_plasma_frequency_eV": 3.98, "resistivity_times_mean_free_path_along_best_axis_1e-16_ohm_m2": 14.8, "resistivity_times_mean_free_path_along_worst_axis_1e-16_ohm_m2": 112, "spin_polarisation_of_current_percent": 16}, "ground_state": {"method": "r²SCAN+rVV10", "program": "dft", "energy_above_hull_meV_per_atom": 50, "magnetic_order": "ferromagnetic", "kind_of_order_is_decided_in_this_method": false}, "notes_on_the_results": {"notes": ["The plasma frequency is 3.98 eV in the ab plane and 1.22 along c, with a root mean square of 3.32.", "The resistivity times λ is 14.8 × 10⁻¹⁶ Ω m² in the ab plane and 112 along c, with a harmonic mean of 20.8.", "The mean plasma frequency is 2.53 eV for the majority spin and 2.15 eV for the minority spin, which add in squares. In these sums the two spins have 0.35 and 0.37 states per eV and atom, with root-mean-square velocities of 4.44 and 3.69 × 10⁵ m/s. With one relaxation time, the current's spin polarisation is 16%, in favour of the majority spin.", "The remaining notes are on the crystal's structure and ground state.", "The magnetic order is undecided, since the lowest states are too close to rank with confidence. DFT often gives a metal weak moments that the real one lacks, so this one's may not be real."]}, "run_times": {"this_property": ["r²SCAN+rVV10 single point with band energies, 10 runs (15 atoms, 256 k-points, spin-polarised): from 49 s (bands at 30 k-points) to 8.7 min (bands at 320 k-points) on 16 vCPUs, summing to 45 min.", "BoltzTraP2, band interpolation and Boltzmann transport, 5 runs (15 atoms): from 7 s (19 bands, 30 irreducible k-points) to 18 s (21 bands, 891 irreducible k-points) on 4 vCPUs (AMD EPYC), summing to 49 s.", "Together these used 12 vCPU-hours."]}}